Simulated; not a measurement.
{"formula": "Pd2O3", "space_group": "C2/m", "property": "electric field gradients and quadrupole couplings", "method": {"name": "r²SCAN", "program": "dft", "known_error": "In our tests on 74 crystals, none a known magnet or with a U, 83 quadrupole couplings lay typically 10% from the measured ones, but small ones can be far off, and in four salts with nearly degenerate d orbitals Fe's Mössbauer splittings were mostly 1.6 to 3 times too large."}, "notes": ["The gradients are for atoms at rest. Vzz is the tensor's principal value of largest size. A coupling is the size of eQVzz/h, for the isotope's tabulated quadrupole moment Q (Stone, IAEA, INDC(NDS)-0833, 2021). A site's number counts its element's sites in the structure's order.", "The gradients are those of the magnetic state, whose order, uneven filling of the orbitals or slight distortion can give a site a gradient or an asymmetry that the structure's symmetry forbids. Where it makes a site's atoms differ, the largest is given. An NQR line leaves out the hyperfine field of that order, which would split it.", "The remaining notes are on the crystal's structure and ground state.", "Without a U, r²SCAN can turn an insulating oxide or halide with moments into a metal.", "r²SCAN can give a metal moments that are too large, or that the real one lacks, and can choose the wrong order."], "caution": "Some of these results are doubtful; see the notes after them.", "values": {"sites": {"Pd1": {"Vzz_1e21_V_per_m2": null}, "Pd2": {"Vzz_1e21_V_per_m2": null}, "Pd3": {"Vzz_1e21_V_per_m2": null}, "O1": {"Vzz_1e21_V_per_m2": 4.77, "asymmetry": 0.96, "Vzz_axis": "at 17° to its shortest bond (to Pd)", "isotope": "17O", "quadrupole_coupling_size_MHz": 2.95, "highest_NQR_line_MHz": 0.785}, "O2": {"Vzz_1e21_V_per_m2": 2.28, "asymmetry": 0.83, "Vzz_axis": "at 42° to its shortest bond (to Pd)", "isotope": "17O", "quadrupole_coupling_size_MHz": 1.41, "highest_NQR_line_MHz": 0.385}, "O3": {"Vzz_1e21_V_per_m2": -14.9, "asymmetry": 0.02, "Vzz_axis": "at 78° to its shortest bond (to Pd)", "isotope": "17O", "quadrupole_coupling_size_MHz": 9.23, "highest_NQR_line_MHz": 2.77}}}, "structure": {"cell": {"a": 11.932, "b": 3.075, "c": 6.32, "beta": 102.12}, "sites": [["Pd", "2a", 0, 0, 0], ["Pd", "2d", 0, 0.5, 0.5], ["Pd", "4i", 0.2486, 0, 0.7432], ["O", "4i", 0.1727, 0, 0.0763], ["O", "4i", 0.3298, 0, 0.4463], ["O", "4i", 0.4761, 0, 0.1852]], "relaxed_in": "r²SCAN", "starting_structure": "a calculated one from the Open Quantum Materials Database"}, "ground_state": {"method": "r²SCAN", "program": "dft", "energy_above_hull_meV_per_atom": 6, "magnetic_order": "antiferromagnetic"}, "notes_on_the_results": {"notes": ["In 10²¹ V/m², Vzz comes out as +2.54 (asymmetry 0.48) at Pd1, −3.2 (asymmetry 0.43) at Pd2 and −5.25 (asymmetry 0.18) at Pd3. That isn't given as a value, since it's what is left of large parts that cancel, on which our codes have disagreed.", "By Löwdin's projections, O1's p orbital along the axis of Vzz holds 1.53 electrons, and the two across it 1.65 each on average; O2's p orbital along the axis of Vzz holds 1.59 electrons, and the two across it 1.63 each on average; O3's p orbital along the axis of Vzz holds 1.86 electrons, and the two across it 1.52 each on average. These counts move charge from anions to cations, so they compare only between sites with like neighbours, and to about 0.03 electron. In our tests such counts followed large changes of a gradient, but not always those of about 10%.", "Where the asymmetry is near 1, Vzz's sign and axis say little.", "The remaining notes are on the crystal's structure and ground state.", "The crystal lies 6 meV per atom above another structure of this formula, one from OQMD in space group Cmmm."]}, "run_times": {"this_property": ["r²SCAN single point with electric field gradients, 2 runs (20 atoms, spin-polarised): 51 s (384 k-points) and 1.9 min (880 k-points) on 16 vCPUs (AMD EPYC).", "r²SCAN single point (20 atoms, 384 k-points, spin-polarised): 67 s on 16 vCPUs (AMD EPYC).", "Together these used 63 vCPU-minutes."]}}